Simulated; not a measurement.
{"material": "amorphous SiO₂/largely crystalline HfO₂ with an oxide layer of 50% Tb and 50% Zr", "family": "dipole layers between amorphous silica and largely crystalline hafnia", "design": {"dopant": "Zr", "codopant": "Tb", "share": 50}, "added_cations_1e14_per_cm2": {"Tb": 3.63, "Zr": 3.63}, "method": "Learned potentials made this structure. NEP89 quenched the two films, and PET-MAD relaxed them, and then, with every mass set to 25 u, melted the middle of the stack at 5000 K, held it at 3200 K for 4.5 ps, cooled it to 1400 K in 9 ps and then to 100 K, and relaxed it. r²SCAN in our DFT code at 500 eV (PAW, Γ point, dipole correction) then relaxed it for up to 12 steps, towards 0.12 eV/Å. Atoms tagged 0 stayed where the potentials put them, and those tagged 2 moved as one body. The undoped stacks' and crystalline oxides' values were calculated beforehand in our DFT code, with the same PAW files. A threshold shift is the vacuum step of a blank, which is the same stack with a layer of HfO₂, less this stack's. The learned potential is poor for open 4f shells, so it melted Y in place of Tb, and only the DFT relaxation tells the two apart. There Tb is trivalent, with its 4f electrons held in the core, so their levels are left out of the gap.", "check_against_measurements": "This method missed its check: for six elements, differences between mean shifts were 0.32 V off, where 0.25 was allowed and predicting no change gives 0.44. That supports a large change's direction, and not its size. The other quantities are unchecked. No measured shift was compared for Tb. No measured shift was compared for Zr.", "limits": "There is no silicon channel, gate metal or fixed charge, and the layer was put at the interface by hand. The potentials have no explicit long-range electrostatics. PET-MAD's energies favour large dipoles more than r²SCAN's do, so it probably exaggerates differences between layers. The slab's free faces can set its gap. The melt's height is fixed by an assumed volume for each oxide, which the added thickness mostly repeats.", "note": "This is one small glass. Its step scatters from glass to glass by 0.6 to 1.2 V, depending on the layer, so only the mean of many is a prediction. A state's shares are as our DFT code divides it among the atoms, and another division would give other shares.", "caution": "Some of these results are doubtful; see the notes after them.", "zero_of_the_shifts": "The blank only adds HfO₂ to HfO₂, which should shift nothing, yet its vacuum step lies 0.26 ± 0.05 V from that of the stack with no layer, for an unknown cause. So the zero of these shifts is unsure by about that much, and those from the blank were mostly more negative than the measured ones.", "threshold_shift_of_all_cells_V": {"mean": -0.348, "standard_error": 0.06, "cells": 125, "mean_from_the_stack_with_no_layer": -0.085}, "r2SCAN": {"vacuum_step_hafnia_less_silica_eV": -0.748, "slab_gap_eV": 3.966, "highest_filled_state_shares": {"O": 0.94, "Si": 0.0, "Hf": 0.05, "Zr": 0.0, "Tb": 0.0}, "lowest_empty_state_shares": {"O": 0.34, "Si": 0.0, "Hf": 0.17, "Zr": 0.48, "Tb": 0.01}, "threshold_shift_V": -0.618, "largest_force_left_eV_per_angstrom": 1.074, "dopants": {"Tb": {"effective_coordination_number": 5.2, "oxygen_bond_angstrom": 2.295, "share_of_its_oxygens_on_Si": 0.64, "share_of_its_oxygens_on_Hf": 0.21}, "Zr": {"effective_coordination_number": 5.81, "oxygen_bond_angstrom": 2.102, "share_of_its_oxygens_on_Si": 0.11, "share_of_its_oxygens_on_Hf": 0.72}}, "Si_O_Si_bridges": 42, "oxygens_on_one_Si": 12, "O_O_bonds": 0}, "structure_from_the_learned_potentials": {"cell_angstrom": [10.5, 10.5, 29.0], "elements": "O O O O O Si Si O Si Si Si Si O O O O O O Si O O O Si O Si Si O Si Si O O O O O O Si O O O O Si O O O O Si Si Si O O O Si Si Si O O O O O O O Si O O O Si O O Si Si O O Hf O O O Hf Hf O O O O Hf O O Hf O O Hf O Hf O O O Hf O O O O O Hf Hf O O O O O O O Hf O O O O O O O Hf Hf Hf Hf O O O O O Hf O O Hf Hf O O Hf Hf O O Hf Hf O Hf Hf O O O O O Zr O O Zr O Tb Tb O O Tb O O Zr O Tb O Zr O O", "tags": "0001110111010010110000111011001110100011000101001010110000100111100011111221121121211121112222111222211222222112111211222111222222121121121112211111111111111111111111", "positions_angstrom": [[0.65, 7.372, 8.685], [7.923, 1.244, 8.913], [8.606, 9.774, 5.9], [1.753, 3.831, 14.494], [3.431, 9.695, 10.018], [6.398, 6.827, 9.907], [7.054, 9.508, 6.343], [7.264, 6.715, 11.295], [8.124, 2.812, 9.304], [8.398, 7.773, 11.727], [3.577, 5.791, 7.275], [8.313, 0.077, 12.977], [9.646, 9.429, 8.208], [1.666, 3.479, 5.348], [9.173, 7.973, 10.338], [0.365, 2.667, 7.446], [9.922, 0.187, 12.774], [5.204, 5.741, 10.01], [6.63, 6.561, 7.078], [2.725, 1.775, 6.97], [2.504, 6.864, 6.676], [7.392, 6.573, 8.523], [1.066, 0.071, 12.844], [4.898, 9.728, 12.235], [9.326, 7.301, 14.426], [6.426, 0.661, 8.651], [5.65, 0.439, 10.027], [9.628, 3.714, 11.745], [10.016, 9.482, 6.64], [9.395, 3.806, 5.576], [9.416, 2.978, 10.276], [10.409, 5.062, 11.489], [5.543, 2.854, 12.838], [0.58, 0.2, 6.457], [7.722, 0.362, 14.489], [1.262, 1.297, 7.46], [8.175, 3.65, 7.889], [7.003, 2.709, 5.649], [6.824, 3.1, 10.309], [3.144, 4.651, 11.392], [0.353, 3.848, 6.3], [1.536, 0.612, 8.888], [5.041, 6.431, 7.367], [7.408, 1.213, 12.174], [3.737, 4.37, 6.53], [4.94, 9.607, 10.61], [5.783, 1.675, 5.958], [3.136, 2.977, 5.964], [10.421, 3.916, 19.49], [4.432, 2.27, 5.231], [4.8, 1.998, 18.088], [7.929, 3.869, 6.302], [3.576, 5.727, 10.256], [1.978, 10.329, 10.196], [6.676, 9.743, 7.916], [6.801, 7.912, 6.173], [5.627, 1.62, 7.593], [6.175, 0.134, 5.517], [10.442, 2.82, 12.841], [0.434, 5.36, 6.916], [0.163, 8.031, 6.223], [10.287, 8.536, 9.364], [0.853, 9.162, 10.398], [8.114, 3.779, 12.418], [5.708, 8.304, 10.017], [0.928, 6.899, 7.129], [2.892, 5.455, 8.707], [7.207, 5.324, 6.191], [6.912, 2.798, 11.929], [0.738, 2.612, 14.231], [3.101, 7.12, 11.007], [2.192, 6.336, 13.84], [8.418, 0.362, 19.486], [1.528, 0.114, 21.756], [10.272, 8.22, 23.766], [7.979, 6.451, 14.602], [6.786, 8.121, 18.628], [3.275, 1.531, 22.239], [4.923, 8.844, 19.279], [1.351, 6.674, 18.003], [6.776, 0.161, 23.71], [6.715, 7.469, 16.714], [10.273, 6.78, 22.242], [3.662, 4.775, 15.984], [3.366, 4.208, 19.12], [8.649, 5.005, 19.613], [5.024, 7.894, 21.952], [6.695, 6.7, 20.14], [1.646, 0.444, 19.456], [8.884, 4.18, 17.462], [5.024, 9.367, 23.341], [8.535, 5.366, 21.756], [3.274, 0.162, 23.712], [8.521, 7.892, 21.954], [10.355, 2.849, 17.571], [3.318, 1.16, 20.159], [9.186, 1.134, 17.688], [6.77, 8.22, 23.769], [5.024, 2.646, 21.949], [6.776, 5.41, 23.711], [5.025, 4.117, 23.339], [1.571, 5.223, 19.489], [4.092, 9.748, 14.809], [10.277, 5.411, 23.716], [3.275, 5.412, 23.714], [3.275, 8.222, 23.766], [8.536, 0.114, 21.756], [1.527, 5.364, 21.757], [10.277, 0.16, 23.714], [10.185, 7.932, 18.667], [8.618, 8.878, 19.627], [8.525, 2.643, 21.954], [3.171, 7.407, 16.367], [1.408, 4.255, 17.275], [1.349, 8.985, 19.209], [1.524, 7.892, 21.955], [6.322, 4.844, 16.332], [2.784, 0.165, 16.013], [3.273, 6.782, 22.241], [6.772, 6.781, 22.242], [1.525, 9.367, 23.341], [3.815, 1.854, 15.54], [6.842, 4.178, 19.511], [10.329, 1.142, 20.027], [5.029, 0.118, 21.756], [10.276, 2.97, 23.763], [8.525, 9.366, 23.341], [6.773, 2.971, 23.765], [1.527, 2.643, 21.952], [1.527, 4.116, 23.341], [9.476, 10.362, 15.976], [3.277, 2.97, 23.766], [6.791, 1.338, 20.16], [8.016, 5.732, 16.451], [6.774, 1.533, 22.24], [10.307, 6.454, 20.133], [1.631, 9.079, 13.076], [8.528, 4.116, 23.34], [3.235, 7.96, 18.439], [1.57, 1.167, 13.99], [5.126, 0.467, 19.323], [10.276, 1.53, 22.239], [5.026, 5.367, 21.755], [3.073, 6.664, 20.088], [3.253, 10.03, 17.86], [7.807, 9.164, 12.302], [9.314, 8.893, 17.211], [3.396, 3.078, 17.258], [10.328, 6.459, 15.433], [8.537, 6.563, 18.281], [5.175, 5.189, 19.67], [9.559, 7.238, 12.767], [3.656, 8.137, 13.328], [5.43, 0.78, 13.913], [4.837, 6.394, 14.013], [1.767, 1.745, 17.787], [1.139, 6.668, 11.935], [9.318, 8.865, 14.646], [4.832, 6.527, 18.183], [5.079, 6.374, 16.014], [10.303, 2.302, 15.542], [3.723, 4.482, 13.48], [0.904, 10.153, 16.032], [1.776, 5.838, 15.886], [1.787, 0.718, 11.52], [6.821, 10.149, 18.313]]}, "structure_after_r2SCAN": {"cell_angstrom": [10.5, 10.5, 29.0], "elements": "O O O O O Si Si O Si Si Si Si O O O O O O Si O O O Si O Si Si O Si Si O O O O O O Si O O O O Si O O O O Si Si Si O O O Si Si Si O O O O O O O Si O O O Si O O Si Si O O Hf O O O Hf Hf O O O O Hf O O Hf O O Hf O Hf O O O Hf O O O O O Hf Hf O O O O O O O Hf O O O O O O O Hf Hf Hf Hf O O O O O Hf O O Hf Hf O O Hf Hf O O Hf Hf O Hf Hf O O O O O Zr O O Zr O Tb Tb O O Tb O O Zr O Tb O Zr O O", "tags": "0001110111010010110000111011001110100011000101001010110000100111100011111221121121211121112222111222211222222112111211222111222222121121121112211111111111111111111111", "positions_angstrom": [[0.65, 7.372, 8.685], [7.923, 1.244, 8.913], [8.606, 9.774, 5.9], [1.65, 3.71, 14.352], [3.405, 9.614, 9.991], [6.405, 6.794, 9.898], [7.054, 9.508, 6.343], [7.266, 6.691, 11.298], [8.123, 2.817, 9.282], [8.4, 7.765, 11.691], [3.577, 5.791, 7.275], [8.332, 0.087, 12.82], [9.646, 9.429, 8.208], [1.666, 3.479, 5.348], [9.173, 7.887, 10.293], [0.365, 2.667, 7.446], [9.96, -0.025, 12.94], [5.263, 5.666, 9.948], [6.63, 6.561, 7.078], [2.725, 1.775, 6.97], [2.504, 6.864, 6.676], [7.392, 6.573, 8.523], [1.117, -0.091, 12.814], [4.895, 9.632, 12.193], [9.329, 7.134, 14.404], [6.426, 0.661, 8.651], [5.617, 0.402, 10.004], [9.625, 3.687, 11.716], [10.016, 9.482, 6.64], [9.395, 3.806, 5.576], [9.426, 3.032, 10.214], [10.422, 5.042, 11.572], [5.592, 2.679, 12.735], [0.58, 0.2, 6.457], [7.726, 0.377, 14.306], [1.262, 1.297, 7.46], [8.175, 3.65, 7.889], [7.003, 2.709, 5.649], [6.816, 3.117, 10.248], [3.27, 4.38, 11.187], [0.353, 3.848, 6.3], [1.536, 0.612, 8.888], [5.041, 6.431, 7.367], [7.637, 1.235, 11.924], [3.737, 4.37, 6.53], [4.925, 9.551, 10.578], [5.783, 1.675, 5.958], [3.136, 2.977, 5.964], [10.574, 3.55, 19.32], [4.432, 2.27, 5.231], [4.918, 1.542, 17.645], [7.929, 3.869, 6.302], [3.641, 5.595, 10.213], [1.969, 10.279, 10.163], [6.676, 9.743, 7.916], [6.801, 7.912, 6.173], [5.627, 1.62, 7.593], [6.175, 0.134, 5.517], [10.393, 2.638, 12.712], [0.434, 5.36, 6.916], [0.163, 8.031, 6.223], [10.262, 8.512, 9.346], [0.824, 9.13, 10.377], [8.111, 3.766, 12.375], [5.696, 8.257, 9.977], [0.928, 6.899, 7.129], [2.892, 5.455, 8.707], [7.207, 5.324, 6.191], [6.955, 2.754, 11.846], [0.718, 2.439, 14.084], [3.178, 6.96, 11.006], [2.258, 6.116, 13.626], [8.619, -0.196, 18.893], [1.743, -0.301, 21.354], [10.488, 7.804, 23.364], [8.293, 5.872, 14.345], [6.857, 7.673, 18.245], [3.49, 1.115, 21.838], [5.014, 8.511, 18.867], [1.536, 6.322, 17.654], [6.992, -0.255, 23.309], [6.856, 6.978, 16.321], [10.488, 6.364, 21.841], [3.712, 4.456, 15.72], [3.546, 3.787, 18.83], [8.801, 4.687, 19.243], [5.239, 7.478, 21.551], [6.884, 6.25, 19.747], [1.878, -0.073, 19.078], [9.132, 3.849, 17.243], [5.24, 8.952, 22.939], [8.751, 4.95, 21.355], [3.49, -0.254, 23.31], [8.737, 7.476, 21.553], [10.508, 2.396, 17.564], [3.518, 0.747, 19.755], [8.994, 1.09, 17.264], [6.986, 7.804, 23.367], [5.239, 2.23, 21.547], [6.991, 4.994, 23.31], [5.24, 3.701, 22.938], [1.743, 4.838, 19.149], [4.093, 9.556, 14.722], [10.493, 4.995, 23.314], [3.49, 4.996, 23.312], [3.491, 7.806, 23.365], [8.751, -0.302, 21.355], [1.742, 4.948, 21.355], [10.492, -0.256, 23.312], [10.322, 7.548, 18.279], [8.581, 8.33, 19.289], [8.74, 2.227, 21.552], [3.361, 7.074, 15.989], [1.542, 3.883, 17.111], [1.484, 8.478, 19.045], [1.739, 7.477, 21.554], [6.36, 4.329, 16.056], [2.67, -0.008, 15.737], [3.488, 6.366, 21.84], [6.987, 6.365, 21.841], [1.74, 8.951, 22.94], [3.835, 1.679, 15.18], [7.024, 3.787, 19.116], [10.548, 0.802, 19.34], [5.245, -0.298, 21.354], [10.492, 2.554, 23.362], [8.74, 8.95, 22.94], [6.988, 2.556, 23.363], [1.743, 2.227, 21.55], [1.742, 3.7, 22.939], [9.466, 10.359, 15.641], [3.492, 2.555, 23.364], [7.044, 0.853, 19.726], [8.071, 5.175, 16.162], [6.989, 1.117, 21.839], [10.475, 6.092, 19.742], [1.703, 8.92, 12.927], [8.743, 3.7, 22.939], [3.359, 7.567, 18.08], [1.673, 1.078, 13.854], [5.365, 0.103, 18.936], [10.491, 1.114, 21.838], [5.241, 4.951, 21.353], [3.275, 6.24, 19.712], [3.114, 9.585, 17.498], [7.813, 9.187, 12.166], [9.705, 9.268, 17.375], [3.52, 2.768, 16.955], [10.534, 6.538, 15.342], [8.703, 6.244, 17.828], [5.348, 4.775, 19.302], [9.585, 7.375, 12.758], [3.742, 7.879, 13.316], [5.422, 0.646, 13.911], [4.947, 6.022, 13.73], [1.915, 1.319, 17.352], [1.135, 6.739, 11.844], [8.813, 8.567, 14.913], [4.995, 6.169, 17.849], [5.174, 5.943, 15.708], [10.326, 1.987, 15.36], [3.74, 4.15, 13.257], [0.873, 9.824, 15.443], [1.823, 5.538, 15.624], [1.745, 0.639, 11.491], [6.936, 9.691, 17.811]]}, "notes_on_the_results": {"known_limit": "Where our DFT code holds a lanthanide's 4f shell in the core, it uses pslibrary's PAW files with an added f projector. That projector was set by agreement with VASP, so a repeat in VASP isn't wholly independent. "}, "run_times": ["melt and quench of 2 cells with the learned potential PET-MAD, 64 runs (166 atoms): 2,493 to 5,575 s each on 4 vCPUs (AMD EPYC, Intel Xeon).", "r²SCAN relaxation in our DFT code, 127 runs (166 atoms): 112 to 939 s each on 16 vCPUs (AMD EPYC, Intel Xeon).", "HSE06 single point in our DFT code, 4 runs (166 atoms): 434 to 899 s each on 16 vCPUs (AMD EPYC, Intel Xeon)."]}